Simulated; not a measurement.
{"formula": "AgMn5I12", "space_group": "C2/m", "property": "relaxed structure and formation energy", "method": {"name": "r²SCAN+U+rVV10 (U = 1.7 eV on Mn)", "program": "our DFT code", "known_error": "On oxides and halides with a U in our tests, it missed measured formation enthalpies by 0.03 eV per atom and volumes by 2% on average. Its competing phases and elements may have used any of our builds. Put on one zero, their energies agreed within 0.13 meV per atom in nine of ten, but about one magnetic run in fifty ended in another state."}, "notes": ["A learned potential took the relaxation's first steps, and DFT finished it. No distortion of lower symmetry was looked for, except any that an order of spins or orbitals brings, so the crystal may be unstable against one.", "The values with spin–orbit coupling rest on a further run, with no atom moved and the spins started along c. All the others leave it out. In our tests on six compounds, our DFT code and VASP differed by 0.01 eV per atom on average in the coupling's effect on the formation energy.", "The hull is built from a list of measured and predicted phases of these elements, in the same method. Most of those were relaxed by a learned potential and then loosely by DFT, which in a few left the potential's cell as it was.", "The energies of the metals with a U, and of O₂, F₂ and Cl₂, each have a shift that is fitted to measured formation enthalpies.", "The states at the Fermi level are averaged over about 0.1 eV.", "A label such as Mn1 counts that element's sites, in the structure's order.", "The formation energy is relative to fcc Ag, Mn's fitted energy and solid I₂.", "Our list of phases has no other structure of this formula, so none was compared.", "r²SCAN+U+rVV10 can choose the wrong magnetic order, or give one to a crystal that really has none."], "caution": "Some of these results are doubtful; see the notes after them.", "values": {"formation_energy_eV_per_atom": -0.722, "energy_above_hull_meV_per_atom": 14, "band_gap_eV": 0.0, "states_at_fermi_level_per_eV_per_atom": 0.31, "unenhanced_sommerfeld_coefficient_mJ_per_K2_per_mol_of_atoms": 0.72, "density_g_per_cm3": 5.21, "volume_Å3_per_atom": 33.76, "magnetic_order": "ferromagnetic", "kind_of_order_is_decided_in_this_method": false, "net_moment_μB_per_formula_unit": 24.0, "formation_energy_with_spin_orbit_eV_per_atom": -0.708, "band_gap_with_spin_orbit_eV": 0.0, "states_at_fermi_level_with_spin_orbit_per_eV_per_atom": 0.35, "dimensions_of_bonding": 2, "is_polar": false, "nearest_neighbours_Å": {"Mn–I": 2.87, "Ag–I": 2.9}, "neighbours": {"Ag": "6 I (2 at 2.90 and 4 at 3.00 Å) [AgI₆ octahedron]", "Mn1, Mn2 and Mn3": "6 I at 2.87 to 2.93 Å [MnI₆ octahedron]", "I1 and I3": "3 Mn at 2.91 to 2.92 Å", "I2 and I4": "1 Ag at 2.90 to 3.00 Å and 2 Mn at 2.87 to 2.93 Å"}, "lowest_mixture_of_other_formulas": [{"formula": "MnI2", "space_group": "P-3m1", "share_of_atoms": 0.833, "formation_energy_eV_per_atom": -0.848, "structure_is_from": "the Materials Project"}, {"formula": "AgI", "space_group": "P6_3mc", "share_of_atoms": 0.111, "formation_energy_eV_per_atom": -0.269, "structure_is_from": "the Materials Project"}, {"formula": "I2", "share_of_atoms": 0.056}], "energy_above_that_mixture_meV_per_atom": 14}, "structure": {"cell": {"a": 7.131, "b": 12.448, "c": 13.878, "beta": 99.35}, "sites": [["Ag", "2a", 0, 0, 0], ["Mn", "2d", 0, 0.5, 0.5], ["Mn", "4g", 0, 0.331, 0], ["Mn", "4h", 0, 0.1664, 0.5], ["I", "4i", 0.1274, 0, 0.3776], ["I", "4i", 0.2956, 0, 0.8795], ["I", "8j", 0.128, 0.3335, 0.3781], ["I", "8j", 0.2141, 0.1712, 0.1241]], "relaxed_in": "r²SCAN+U+rVV10 (U = 1.7 eV on Mn)", "before_relaxation": {"source": "a calculated one from the Alexandria database", "space_group": "C2/m", "cell": {"a": 7.181, "b": 12.473, "c": 15.266, "beta": 90.04}, "sites": [["Ag", "2a", 0, 0, 0], ["Mn", "2d", 0, 0.5, 0.5], ["Mn", "4g", 0, 0.3336, 0], ["Mn", "4h", 0, 0.1667, 0.5], ["I", "4i", 0.1666, 0, 0.3916], ["I", "4i", 0.3536, 0, 0.8911], ["I", "8j", 0.1666, 0.3334, 0.3917], ["I", "8j", 0.1787, 0.1773, 0.1087]]}}, "notes_on_the_results": {"notes": ["The crystal's relaxation moved far from the starting structure.", "Through its 6 I, Ag shares edges with 6 Mn. Through their 6 I, Mn1 and Mn3 each share edges with 6 Mn. Through its 6 I, Mn2 shares edges with 3 Ag and 3 Mn.", "The strongest bonds, judged by their lengths, form layers, and the shortest contact between those is I–I at 4.19 Å.", "The magnetic order is undecided, since the lowest states are too close to rank with confidence.", "Occupations of the d shells' natural orbitals, out of 1 for each spin, with U = 1.7 eV on Mn: Mn1, majority 1.00 × 5 and minority 0.11 × 2, 0.02 × 3; Mn2, majority 1.00 × 3, 0.99 × 2 and minority 0.12, 0.11, 0.02 × 3; Mn3, majority 1.00 × 5 and minority 0.11 × 2, 0.02 × 3.", "The electrons with a U may settle in several states, and this is the lowest that a search found in this cell.", "Its Fermi level lies about 0.2 eV below a gap of about 2.4 eV, with 1 hole between them for every 18 atoms.", "The crystal comes out as a metal with its U, which suits insulators: a U favours moments, and an order of charges or orbitals that would open a gap can be missed."]}, "run_times": {"relaxation_and_ground_state": ["The learned potential PET-OMat, first guess at the structure, which DFT may not use (18 atoms): 13 s on 4 vCPUs (Intel Xeon).", "Our DFT code, r²SCAN+U+rVV10 single point, 42 runs (spin-polarised): from 25 s (18 atoms, 12 k-points, light settings) to 19 min (18 atoms, 30 k-points, light settings) on 4 vCPUs, summing to 61 min.", "Our DFT code, r²SCAN+U+rVV10 single point, 14 runs (spin-polarised, light settings): from 14 s to 52 s (both of those: 36 atoms, 16 k-points) on 16 vCPUs, summing to 6.2 min.", "Our DFT code, r²SCAN+U+rVV10 single point, 2 runs (36 atoms, 16 k-points, spin-polarised, light settings): 4 s each on one H100 GPU.", "Our DFT code, r²SCAN+U+rVV10 search for the lowest filling of the orbitals (18 atoms, 4 k-points, spin-polarised, light settings): 34 s on 16 vCPUs (AMD EPYC).", "Our DFT code, r²SCAN+U+rVV10 search for the lowest filling of the orbitals (18 atoms, 4 k-points, spin-polarised, light settings): 62 s on 4 vCPUs (Intel Xeon 6975P-C).", "Our DFT code, r²SCAN+U+rVV10 relaxation, 3 runs (spin-polarised): from 6 s (18 atoms, 160 k-points, 2 steps) to 12 s (36 atoms, 80 k-points, 5 steps) on one H100 GPU, summing to 27 s.", "Our DFT code, r²SCAN+U+rVV10 relaxation, 3 runs (18 atoms, spin-polarised, 2 steps): from 40 s (144 k-points) to 71 s (160 k-points) on 16 vCPUs, summing to 2.9 min.", "Our DFT code, r²SCAN+U+rVV10 single point with band energies, 2 runs (18 atoms, 160 k-points, spin-polarised): 70 s (bands at 51 k-points) and 2.3 min (bands at 151 k-points) on 16 vCPUs.", "Our DFT code, r²SCAN+U+rVV10 single point with band energies (18 atoms, 160 k-points, bands at 82 k-points, spin-polarised): 6 s on one H100 GPU.", "Our DFT code, r²SCAN+U+rVV10 single point with density of states (18 atoms, 32 k-points, 256-point k-mesh for the density of states, spin-polarised): 30 s on 16 vCPUs (AMD EPYC).", "Our DFT code, r²SCAN+U+rVV10+SOC single point with density of states (18 atoms, 32 k-points, 256-point k-mesh for the density of states): 2.4 min on 16 vCPUs (AMD EPYC).", "Together these used 8.4 vCPU-hours and 40 s of an H100."]}}